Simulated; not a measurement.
{"formula": "Ga2Al2As2O9", "space_group": "Pbam", "property": "point defect", "of": {"defect": "As vacancy"}, "method": {"name": "r²SCAN supercell at one k-point, searched from several starting structures in PBEsol, corrected for its size, and set against HSE06's band edges", "program": "VASP 6.6.1, with our DFT code for the band edges and the permittivity, and pydefect 0.10.1 for the correction", "known_error": "This sort of defect wasn't checked systematically, but donors' levels deeper than 0.1 eV were 0.4 eV from measured ones on average, and anion vacancies' 0.6 eV, and localised holes were up to 0.8 eV too deep; formation energies were 0.5 eV off for Schottky and Frenkel pairs, nearly all in halides, and a like calculation of neutral oxygen vacancies was 0.8 eV off."}, "notes": ["Charges from +3 to −3 were calculated, in a supercell of 60 atoms whose images lie 9.6 Å apart. There, at one mean-value k-point, away from Γ, VASP relaxed 29 defect structures with PBEsol, and then, with r²SCAN, the best at each charge that the defect held. A relaxation stops, often at its first step in the second functional, once it is predicted to gain under 4 meV more in the first or 8 meV in the second, and that gain is counted. One that runs out of steps may have up to 50 meV left. The size correction (after Kumagai and Oba) uses a static permittivity of 10.0 to 11.3 by axis.", "The remaining notes are on the crystal's structure and ground state.", "The gap in r²SCAN is typically 20 to 30% too narrow, by our tests."], "caution": "Some of these results are doubtful; see the notes after them.", "values": {"host_band_gap_eV": 5.0, "stable_charges": [-1, -2, -3], "further_charges_may_be_stable": true, "transition_levels": [{"charges": "-1/-2", "above_valence_band_eV": null, "below_conduction_band_eV": null}, {"charges": "-2/-3", "above_valence_band_eV": 2.4, "below_conduction_band_eV": 2.6, "kind": "hole localised at the defect"}], "formation_energy_with_fermi_level_at_valence_band_top_eV": {"-1": null, "-2": 8.2, "-3": 10.6}, "formation_energy_with_fermi_level_in_mid_gap_eV": 3.1, "growth_for_these_energies": {"favours_the_defect": "most", "chemical_potentials_from_elements_at_0_K_eV": {"As": -0.92}, "in_equilibrium_with": ["solid Ga₂O₃ from the Materials Project", "solid Al₂O₃ from the Materials Project", "solid AlAsO₄ from the Materials Project"]}, "opposite_growth": {"chemical_potentials_from_elements_at_0_K_eV": {"As": 0.0}, "in_equilibrium_with": ["elemental As"], "adds_to_formation_energy_eV": 0.92}, "unpaired_electrons": {"-2": 1, "-3": 0}, "capture_of_a_carrier": {"charge_before": -2, "captures": "electron", "zero_phonon_line_eV": 2.6, "relaxation_energy_eV": 1.41, "mean_phonon_energy_meV": 64, "huang_rhys_factor": 22.1, "classical_barrier_to_nonradiative_capture_eV": 0.25, "emission_peak_if_radiative_eV": 1.19, "emission_width_at_300_K_eV": 0.77}}, "structure": {"cell": {"a": 7.787, "b": 7.935, "c": 5.645}, "sites": [["Ga", "4g", 0.1559, 0.3376, 0], ["Al", "4e", 0, 0, 0.245], ["As", "4h", 0.1892, 0.6851, 0.5], ["O", "2c", 0, 0.5, 0], ["O", "4g", 0.1177, 0.8988, 0], ["O", "4h", 0.1354, 0.9082, 0.5], ["O", "8i", 0.1501, 0.1942, 0.2664]], "relaxed_in": "r²SCAN", "starting_structure": "a guess, made by putting other elements into another crystal's structure, and relaxing or resizing it with learned potentials"}, "ground_state": {"method": "r²SCAN", "program": "our DFT code", "energy_above_hull_meV_per_atom": 0, "magnetic_order": "none"}, "notes_on_the_results": {"notes": ["Aligned by the mean electrostatic potential, HSE06's valence-band top lies 0.58 eV below r²SCAN's, and its conduction-band bottom 0.35 eV above r²SCAN's, whose gap is 4.07 eV with the supercell's settings. Unless it is said below, a deep level stays put while those edges move, so its depth changes by that edge's shift.", "The level (−1/−2) isn't given: a further hole may well be held like the one before it, but this method can't show how deeply. At the level (−2/−3) the hole is localised on a single O (one with 1 Al and 1 Ga neighbours). Its energy is taken from the orbital that it empties, in the distorted cell with that orbital filled, since r²SCAN would spread it out, and moves with the valence-band top from r²SCAN to HSE06. It isn't known whether the defect can turn positive.", "At a charge of −3, its 3 nearest O (at first 1.82 Å away) move about 0.4 Å outwards. At a charge of −2 the defect has the localised hole. 70% of its orbital is on one O, with 19% on another O nearby. The first O's bond to Ga, of 1.78 Å, lengthens by 0.05 Å, and its bond to Al, of 1.80 Å, lengthens by 0.04 Å. The angle between those two bonds opens from 125° to 133°. Another bond of 1.99 Å, between one As and one O, shortens by 0.16 Å.", "At a charge of −2 the defect can capture an electron from the conduction-band bottom, which frees 2.60 eV. The atoms then move, by 3.3 amu^½ Å in mass-weighted distance, and give 1.41 eV to phonons, so the emission peaks at 1.19 eV. Of that relaxation, 0.62 eV is the correction for the cell's size, mostly for the ions' polarisation beyond it. The motion and its forces are only those within the cell. By the forces that set off that motion, the phonons' mean energy is 64 meV, and so the Huang–Rhys factor is 22. That makes the band 0.71 eV wide at half its height in the cold, and 0.77 eV at 300 K. The two states' parabolas cross 0.25 eV up, which is the classical barrier to capture without light. Any error in HSE06's gap passes into these energies. Stiff modes rule the phonons' mean energy, so the Huang–Rhys factor is a lower bound. The electron is taken from its band's edge, though by this method it first traps itself in this crystal, by 0.58 eV, which would lower the zero-phonon line by as much. In our tests in GaN, this method's emission peaks were 0.15 to 0.9 eV too low.", "At a charge of +2 at least one starting structure didn't settle, or rearranged the whole cell, and is left out. At a charge of −1 or above, the vacancy's holes can bond the anions around it in many ways. So further starting structures brought those anions together, or moved one towards the empty site. The most promising new structures, if any, were also relaxed in r²SCAN, and count where it finds them clearly lower. A still lower one isn't ruled out.", "These further numbers aren't settled. States at a charge of +1, 0 and −1 aren't counted, since this method can't put a further, loosely held hole on the same footing as the trapped first one. If they are counted, then by r²SCAN's own states, at +2, +1, 0, −1, −2 and −3, without the trapped one, (+1/0) lies 1.14 eV above the valence-band top, (0/−1) lies 1.28 eV above the valence-band top and (−1/−2) lies 1.40 eV above the valence-band top.", "By this method a hole also traps itself in the perfect crystal, by 0.68 eV, so no more than the rest of its depth binds it to the defect. Whether a charge more positive than −1 is stable isn't known, since that turns on an energy that this method can't give.", "These numbers aren't settled, and are only for information. With the Fermi level at the valence-band top, the formation energy came out at 7.73 eV or less at a charge of 0 and 7.95 eV or less at −1. A bound isn't a run's energy, but that of the next charge with a weakly bound carrier added.", "O₂ is taken as no richer than at 1000 K and 1 bar, and all else is at 0 K. With the Fermi level less than 1.46 eV below the conduction-band bottom its energy is below zero, so it would form until it had pushed the Fermi level back.", "The size correction reaches 2.1 eV, so the energy at a charge of −3 is less sure. HSE06 often makes so wide a gap too narrow, by a few tenths of an eV or, in the widest, by over 2 eV, so levels may lie further from one edge or both than is given, and one just inside the true gap may be missed. The edges' error also passes into the formation energies of charged states, and of those with a shallow or localised carrier."]}, "run_times": {"this_property": ["Our DFT code, r²SCAN single point (30 atoms, 24 k-points): 20 s on 4 vCPUs (Intel Xeon).", "Our DFT code, HSE06 single point with band energies (30 atoms, 16 k-points, bands at 2 k-points): 2.4 min on 16 vCPUs (Intel Xeon).", "Our DFT code, r²SCAN single point with band energies (30 atoms, 54 k-points, bands at 4 k-points): 34 s on 4 vCPUs (Intel Xeon).", "Our DFT code, r²SCAN DFPT Γ-point phonons, permittivity and Born charges with their ground state (30 atoms, 24 k-points, further k-points of its own for the field's response): 80 s on 16 vCPUs (Intel Xeon).", "pydefect, finite-size charge corrections, 41 runs: 2 to 3 s each on 4 vCPUs, summing to 94 s.", "Its runs, timed or not, include those on the perfect crystal, and any on an element, but not those behind its hull of competing phases."]}}